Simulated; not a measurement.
{"formula": "Na6RuF12", "space_group": "P-1", "property": "orbital make-up of the electronic states", "method": {"name": "r²SCAN, with Löwdin's projections of the states", "program": "our DFT code", "known_error": "In our tests on 61 crystals, our DFT code and VASP agreed within 0.05 eV on a centre and 1 point on a share nine times in ten, but another choice of orbitals often changes a share by 10 to 60% of itself, and typically moves a centre by 0.1 eV, or by 0.3 for an early metal's d and 0.7 for a metal's p."}, "notes": ["Our DFT code projects the states on free atoms' orbitals, made orthogonal by Löwdin's method, and our own script averages over energy, so counts and shares are approximate.", "A shell's centre is the mean energy of the middle 80% of its filled states, over all its element's atoms, and its marks are the means around their 10% and 90% points. Its count includes its share of the bonds, so a formally empty shell has one too.", "What a shell has below the lowest energy that is counted, as in the 2s bands of N, O and F, is left out, so its count can be short.", "Energies are from the valence-band top, and states are counted down to −12 eV. A shell may have gaps between its marks, so its centre is a mean and needn't be a level. Weight in a distant band can pull a mark far out, and the centre too.", "The shares of the highest filled and the lowest empty state are means over any states that are degenerate with them. Those within 0.3 eV can differ, since a flatter band nearby can outweigh that state.", "The rest of the states lies in shells that aren't named, such as most elements' outer s, or in no orbital, as between the atoms. Most metals' empty p shells aren't projected on, so their neighbours' counts and shares take in part of that weight.", "The remaining notes are on the crystal's structure and ground state.", "r²SCAN can choose the wrong magnetic order, or give one to a crystal that really has none."], "caution": "The crystal's structure or ground state is in some doubt; see the notes after the results.", "values": {"filled_shells": {"Ru 4d": {"electrons_per_atom": 5.2, "centre_eV": -5.06, "lower_mark_eV": -6.9, "upper_mark_eV": -1.1}, "F 2p": {"electrons_per_atom": 5.6, "centre_eV": -2.34, "lower_mark_eV": -5.3, "upper_mark_eV": -0.3}}, "shares_within_0.3_eV_of_the_valence_band_top_percent": {"F 2p": 98, "the rest": 1}, "shares_within_0.3_eV_of_the_conduction_band_bottom_percent": {"F 2p": 53, "Ru 4d": 45, "the rest": 2}, "shares_of_the_highest_filled_state_percent": {"F 2p": 99, "the rest": 1}, "shares_of_the_lowest_empty_state_percent": {"F 2p": 92, "Ru 4d": 5, "the rest": 3}, "other_spins_edge_below_the_valence_band_top_eV": 0.04, "other_spins_edge_above_the_conduction_band_bottom_eV": 2.31, "top_and_bottom_have_opposite_spins": false}, "structure": {"cell": {"a": 6.225, "b": 6.259, "c": 6.953, "alpha": 73.63, "beta": 83.84, "gamma": 89.57}, "sites": [["Na", "2i", 0.1069, 0.3585, 0.3822], ["Na", "2i", 0.3521, 0.639, 0.8436], ["Na", "2i", 0.4642, 0.7457, 0.353], ["Ru", "1a", 0, 0, 0], ["F", "2i", 0.0188, 0.2726, 0.0591], ["F", "2i", 0.059, 0.8658, 0.2645], ["F", "2i", 0.2357, 0.5212, 0.6007], ["F", "2i", 0.2949, 0.0161, 0.9091], ["F", "2i", 0.3566, 0.5511, 0.1655], ["F", "2i", 0.4122, 0.1078, 0.4051]], "relaxed_in": "r²SCAN", "starting_structure": "a calculated one from the Alexandria database"}, "ground_state": {"method": "r²SCAN", "program": "our DFT code", "energy_above_hull_meV_per_atom": 56, "magnetic_order": "ferromagnetic", "kind_of_order_is_decided_in_this_method": false}, "notes_on_the_results": {"notes": ["The remaining notes are on the crystal's structure and ground state.", "The crystal's relaxation began in space group R-3 with 19 atoms in the primitive cell, and didn't keep that symmetry.", "The magnetic order is undecided, since the lowest states are too close to rank with confidence.", "Without a U, the gap in r²SCAN of a compound with moments on an open d shell can be several times too narrow.", "The ground state leaves out spin–orbit coupling, which is strong on Ru, and can change or remove the moments, and with them the order and any gap."]}, "run_times": {"this_property": ["Our DFT code, r²SCAN single point with density of states (19 atoms, 4×4×4 k-mesh, 9×9×9 k-mesh for the density of states, spin-polarised): 57 s on 16 vCPUs (AMD EPYC)."]}}